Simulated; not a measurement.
{"material": "amorphous Zn₅₄Ge₃₀W₁₆ oxide", "nominal_atomic_percent": {"Ge": 11.45, "O": 61.83, "W": 6.11, "Zn": 20.61}, "how_its_cells_were_made": "The learned potential PET-MAD-S 1.6 cooled 6 melts of about 99 atoms (starting temperature 3000 to 3600 K) at 66 to 79 K/ps, with its pressure corrected to DFT's, to 45% of their starting temperature, and then to 300 K in a few ps. VASP, in r²SCAN+rVV10 without spin, then relaxed each glass's atoms and volume at 0 K. Springs kept the hot anions from pairing. So fast a quench leaves more disorder than a real glass has, and the composition may really crystallise or unmix.", "cell": "Number 3 of 6. One cell's values scatter about the glass's.", "atoms_in_the_cell": {"Ge": 11, "O": 60, "W": 6, "Zn": 20}, "structure": {"method": "A learned potential's quench, last relaxed in r²SCAN+rVV10 by our DFT code.", "cubic_cell_side_angstrom": 10.77, "positions_angstrom": {"Ge": [[5.61, 3.7, 4.25], [8.72, 8.57, 3.88], [5.95, 2.08, 0.33], [5.59, 7.78, 8.97], [6.11, 0.21, 8.71], [1.22, 0.04, 8.68], [3.16, 3.97, 2.49], [0.11, 0.04, 0.89], [10.01, 3.08, 6.14], [10.34, 7.88, 0.01], [8.15, 2.46, 2.88]], "O": [[2.45, 3.24, 6.78], [4.3, 1.7, 0.39], [8.63, 0.91, 3.46], [3.64, 5.96, 6.27], [9.77, 4.47, 5.18], [0.01, 9.05, 1.25], [5.62, 5.44, 4.51], [3.28, 5.15, 1.2], [6.41, 7.56, 7.32], [2.3, 7.3, 2.9], [8.07, 9.05, 2.3], [5.74, 7.26, 1.87], [3.18, 9.7, 2.84], [9.88, 4.25, 10.65], [1.34, 2.79, 9.7], [2.02, 9.42, 5.34], [1.52, 0.06, 10.47], [6.82, 0.83, 10.18], [3.22, 0.97, 4.84], [7.52, 10.33, 7.87], [1.23, 5.64, 8.02], [5.04, 9.64, 9.04], [5.41, 1.52, 7.82], [5.8, 6.01, 9.56], [7.07, 8.27, 9.83], [1.3, 9.01, 7.94], [4.72, 9.78, 6.18], [8.13, 3.11, 9.02], [0.15, 5.58, 2.29], [3.84, 7.61, 8.57], [1.1, 7.07, 10.52], [4.1, 7.87, 4.55], [6.12, 3.75, 10.51], [7.33, 3.39, 4.08], [0.05, 1.91, 5.1], [1.25, 6.95, 5.49], [3.36, 4.35, 9.11], [5.48, 10.56, 3.73], [5.16, 2.75, 5.59], [2.71, 4.85, 3.96], [9.13, 6.82, 0.72], [8.43, 5.84, 8.82], [6.48, 4.48, 7.34], [8.53, 2.11, 6.43], [9.81, 7.69, 6.73], [1.97, 2.79, 2.07], [0.74, 0.37, 2.46], [9.64, 3.2, 2.35], [10.47, 8.7, 4.19], [4.78, 3.37, 2.75], [2.71, 0.46, 7.91], [6.89, 1.79, 1.8], [10.35, 10.28, 6.3], [9.55, 0.85, 0.17], [9.72, 8.78, 9.45], [7.74, 5.02, 1.9], [7.93, 9.65, 5.02], [8.27, 6.92, 4.23], [10.45, 0.75, 8.44], [10.68, 3.41, 7.72]], "W": [[9.49, 4.93, 1.44], [7.18, 4.61, 8.99], [3.92, 10.18, 4.48], [0.48, 8.83, 6.14], [2.85, 6.53, 4.78], [1.83, 3.97, 8.27]], "Zn": [[9.57, 6.19, 5.6], [6.62, 9.27, 6.33], [6.73, 2.48, 6.71], [2.47, 1.96, 0.25], [3.56, 9.46, 7.73], [7.11, 10.66, 2.77], [5.58, 6.03, 6.39], [0.67, 2.09, 3.36], [8.44, 7.77, 8.32], [4.5, 4.95, 10.53], [7.29, 7.84, 0.89], [2.04, 7.14, 8.82], [1.72, 6.29, 1.39], [6.77, 6.22, 3.15], [1.25, 9.14, 2.97], [10.06, 2.53, 9.46], [8.9, 10.63, 9.29], [9.06, 0.59, 5.33], [3.73, 1.78, 6.67], [4.14, 7.99, 2.43]]}}, "density": {"method": "The volume that VASP's r²SCAN+rVV10 gave after the learned potential's quench.", "known_error": "It was 4% from the measured density (root mean square) in 45 oxide glasses and dense films.", "g_per_cm3": 5.54}, "thermal_conductivity": {"method": "Calculated by the harmonic theory of Allen and Feldman, in r²SCAN+rVV10 without spin, by our plane-wave PAW DFT code. That relaxed the cell's atoms again at its volume, to 0.003 eV/Å, and found its force constants by perturbation theory, at 500 eV and Γ. They were interpolated to 4×4×4 wavevectors, with the long-ranged forces of the Born charges. A mode's diffusivity sums its couplings to the others by the heat flux, and we gave that sum's delta function a Gaussian's standard deviation of 1 meV, which is four spacings of the lower half of the modes. The modes have Bose–Einstein statistics, and the structure is frozen at every temperature. Anharmonicity, the long free paths of sound waves, any electrons' heat and a film's interfaces are left out.", "known_error": "It usually reads low, and it failed its check on films. For about 55 bulk oxide glasses at room temperature, it gave a median 0.8 of the measured value, and 0.65 to 1.1 for eight in ten. About a quarter of those were measured as diffusivities, which we multiplied by our own heat capacities. For 19 oxide and nitride films the median was 0.8 too, but that range was 0.5 to 1.6, and it predicted the changes between one laboratory's films no better than assuming none. In–Zn and In–Ga–Zn oxides read 0.45 to 0.75, and no oxide of Hf or Zr could be checked. Other temperatures are nearly unchecked, and the cold values can be much lower still, as Si₃N₄'s was at 100 K.", "at_300_k_w_per_m_k": 0.637, "along_x_y_and_z_at_300_k_w_per_m_k": [0.638, 0.643, 0.63], "by_temperature_w_per_m_k": {"100 K": 0.387, "150 K": 0.493, "200 K": 0.559, "250 K": 0.605, "300 K": 0.637, "400 K": 0.678, "500 K": 0.702, "600 K": 0.717}}, "dielectric_response": {"method": "Perturbation theory in r²SCAN+rVV10 by our DFT code, on a shifted 2×2×2 mesh, with the ions' part from the harmonic modes at Γ. One soft mode can dominate that part in a cell.", "known_error": "These weren't themselves checked against measurements. In 356 oxide cells both constants were a median 2% above those of a method in VASP, whose static constant erred by about 25% against measured oxides. That one was 1.6 to 1.8 times too high for five of nine films with much La or Zr, and only 0.4 to 0.6 of the four highest measured constants, those of Nb₂O₅, SrTa₂O₆, LaLuO₃ and a bismuth borate.", "electronic_dielectric_constant": 3.69, "static_dielectric_constant": 12.5, "mean_born_charges_e": {"Ge": 3.39, "O": -1.9, "W": 5.27, "Zn": 2.25}}, "run_times": ["r²SCAN+rVV10 relaxation, perturbation theory with a field and Allen–Feldman sums in our DFT code (97 atoms): 858 s on 16 vCPUs (AMD EPYC)."]}